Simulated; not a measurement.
{"formula": "Ca3Ir4Si4", "space_group": "I-43m", "property": "relaxed structure and formation energy", "method": {"name": "r²SCAN", "program": "our DFT code", "known_error": "On alloys and other crystals with few anions or none in our tests, it missed measured formation enthalpies by 0.05 eV per atom and volumes by 1.5% on average."}, "notes": ["A learned potential took the relaxation's first steps, and DFT finished it. No distortion of lower symmetry was looked for, except any that an order of spins or orbitals brings, so the crystal may be unstable against one.", "The values with spin–orbit coupling rest on a further run, with no atom moved. All the others leave it out. In our tests on six compounds, our DFT code and VASP differed by 0.01 eV per atom on average in the coupling's effect on the formation energy.", "The hull is built from a list of measured and predicted phases of these elements, in the same method. Most of those were relaxed by a learned potential and then loosely by DFT, which in a few left the potential's cell as it was.", "In our tests the cohesive energies of 22 transition metals missed by 0.4 eV per atom on average, and a compound carries its elements' errors in proportion.", "The states at the Fermi level are averaged over about 0.1 eV.", "The formation energy is relative to fcc Ca, fcc Ir and diamond Si.", "Our list of phases has no other structure of this formula, so none was compared."], "values": {"formation_energy_eV_per_atom": -0.969, "energy_above_hull_meV_per_atom": 0, "cohesive_energy_eV_per_atom": 5.82, "band_gap_eV": 0.0, "states_at_fermi_level_per_eV_per_atom": 0.46, "unenhanced_sommerfeld_coefficient_mJ_per_K2_per_mol_of_atoms": 1.07, "density_g_per_cm3": 8.14, "volume_Å3_per_atom": 18.58, "magnetic_order": "none", "formation_energy_with_spin_orbit_eV_per_atom": -0.953, "band_gap_with_spin_orbit_eV": 0.0, "dimensions_of_bonding": 3, "is_polar": false, "nearest_neighbours_Å": {"Ir–Si": 2.28, "Ca–Si": 3.04}, "neighbours": {"Ca": "8 Si (4 at 3.04 and 4 at 3.59 Å), 4 Ir at 3.05 Å and 4 Ca at 3.71 Å", "Ir": "4 Si (1 at 2.28 and 3 at 2.44 Å), 3 Ir at 2.92 Å and 3 Ca at 3.05 Å", "Si": "4 Ir (1 at 2.28 and 3 at 2.44 Å) and 6 Ca (3 at 3.04 and 3 at 3.59 Å)"}, "shortest_distances_of_other_pairs_Å": {"Si–Si": 3.85}, "lowest_mixture_of_other_formulas": [{"formula": "CaIr2Si2", "space_group": "I4/mmm", "share_of_atoms": 0.682, "formation_energy_eV_per_atom": -1.022, "structure_is_by_analogy": true}, {"formula": "Ca3Ir2Si2", "space_group": "Pbcm", "share_of_atoms": 0.318, "formation_energy_eV_per_atom": -0.819, "structure_is_from": "Alexandria"}], "energy_above_that_mixture_meV_per_atom": -11}, "measured": ["Measured at an unlisted temperature: a = 7.417 Å (Schoolaert and Jung, Zeitschrift für anorganische und allgemeine Chemie 628, 1806, 2002; COD 1532208). The relaxed volume is 0.2% larger. In the measured cell, the relaxed fractional coordinates put every atom within 0.02 Å of its measured place.", "Measured: volume 18.55 Å³/atom (diffraction)."], "structure": {"cell": {"a": 7.421}, "sites": [["Ca", "6b", 0, 0.5, 0.5], ["Ir", "8c", 0.139, 0.139, 0.139], ["Si", "8c", 0.3167, 0.3167, 0.3167]], "relaxed_in": "r²SCAN", "before_relaxation": {"source": "a measured one from the Crystallography Open Database", "space_group": "I-43m", "cell": {"a": 7.417}, "sites": [["Ca", "6b", 0, 0.5, 0.5], ["Ir", "8c", 0.1378, 0.1378, 0.1378], ["Si", "8c", 0.3156, 0.3156, 0.3156]]}}, "notes_on_the_results": {"notes": ["The relaxed crystal is itself among the listed phases, one from the Materials Project, and the Materials Project or the COD lists a sample in its space group.", "No lower state came from starting with parallel or opposed spins."]}, "run_times": {"relaxation_and_ground_state": ["Our DFT code, r²SCAN single point, 8 runs: from 4 s (11 atoms, 6×6×6 k-mesh, light settings) to 74 s (11 atoms, 6×6×6 k-mesh, spin-polarised, light settings) on 4 vCPUs (AMD EPYC), summing to 3.2 min.", "Our DFT code, r²SCAN single point, 3 runs (22 atoms, 108 k-points, spin-polarised, light settings): 16 to 69 s each on 16 vCPUs (AMD EPYC), summing to 2.1 min.", "Our DFT code, r²SCAN relaxation (11 atoms, 6×6×6 k-mesh, 4 steps): 13 s on 4 vCPUs (AMD EPYC).", "Our DFT code, r²SCAN single point with band energies (11 atoms, 6×6×6 k-mesh, bands at 50 k-points): 18 s on 4 vCPUs (AMD EPYC).", "Our DFT code, r²SCAN single point with density of states (11 atoms, 5×5×5 k-mesh, 10×10×10 k-mesh for the density of states): 7 s on 4 vCPUs (AMD EPYC).", "Our DFT code, r²SCAN+SOC single point with density of states (11 atoms, 5×5×5 k-mesh, 10×10×10 k-mesh for the density of states): 47 s on 16 vCPUs (Intel Xeon).", "Together these used 62 vCPU-minutes."]}}